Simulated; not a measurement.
{"formula": "RbZnBrCl2", "space_group": "P2_1/m", "property": "effective masses", "method": {"name": "r²SCAN+rVV10 without spin–orbit coupling or phonons, as the bare bands' conductivity masses, averaged over each edge's carriers at 300 K", "program": "The DFT code and BoltzTraP2 26.3.1", "known_error": "We have no test on bands as narrow as its holes', whose masses depend strongly on the functional, and whose real carriers often hop as small polarons, while in our tests the electrons' masses of 12 semiconductors were 8% off HSE06's."}, "notes": ["A carrier's mass is the harmonic mean over directions.", "The distance to the next band is the least at one k-point, among the states within 0.1 eV of the edge.", "The remaining notes are on the crystal's structure and ground state.", "The gap of a halide in r²SCAN+rVV10 is typically 25 to 35% too narrow, by our tests."], "values": {"electron_mass_mₑ": 0.44, "electron_masses_by_direction_mₑ": {"at 7° from the normal to the bc plane": 0.4, "at 7° from c": 0.44, "along b": 0.48}, "electron_density_of_states_mass_mₑ": 0.43, "effective_density_of_conduction_states_at_300_K_per_cm3": 7.1e+18, "conduction_bottom_at": "Γ", "distance_to_the_next_conduction_band_eV": 0.63, "hole_mass_mₑ": 3.1, "hole_masses_by_direction_mₑ": {"at 2° from a": 1.4, "at 2° from the normal to the ab plane": 6.7, "along b": 8.2}, "hole_density_of_states_mass_mₑ": 5.6, "effective_density_of_valence_states_at_300_K_per_cm3": 3.3e+20, "valence_top_at": "Γ", "distance_to_the_next_valence_band_eV": 0.0}, "structure": {"cell": {"a": 7.391, "b": 5.726, "c": 7.441, "beta": 104.02}, "sites": [["Rb", "2e", 0.1826, 0.25, 0.299], ["Zn", "2e", 0.4247, 0.25, 0.8419], ["Br", "2e", 0.0967, 0.25, 0.7652], ["Cl", "2e", 0.5724, 0.25, 0.142], ["Cl", "2e", 0.5928, 0.25, 0.6365]], "relaxed_in": "r²SCAN+rVV10", "starting_structure": "a calculated one from the Alexandria database"}, "ground_state": {"method": "r²SCAN+rVV10", "program": "dft", "energy_above_hull_meV_per_atom": 32, "magnetic_order": "none"}, "run_times": {"this_property": ["r²SCAN+rVV10 single point with band energies, 5 runs (10 atoms, 36 k-points): from 6 s (bands at 268 k-points) to 17 s (bands at 320 k-points) on 16 vCPUs, summing to 67 s.", "BoltzTraP2, band interpolation and Boltzmann transport (10 atoms, 8 bands, 585 irreducible k-points): 6 s on 4 vCPUs (AMD EPYC).", "Together these used 18 vCPU-minutes."]}}